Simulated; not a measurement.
{"formula": "CeHf7O16", "space_group": "P1", "property": "Seebeck coefficient against doping and temperature", "of": {"carriers": "electrons"}, "method": {"name": "Boltzmann equation at a constant relaxation time, on r²SCAN's bands with spin–orbit coupling", "program": "The DFT code and BoltzTraP2 26.3.1", "known_error": "In our only tests with gaps over 1 eV in r²SCAN, on three oxides and TiCoSb, whose gaps reach 2.2 eV, it fell short of all 14 measured coefficients, typically by a third."}, "notes": ["Each mass is that of one parabolic band with as many electrons and the same conductivity or Seebeck coefficient.", "The values without an axis are for grains of all orientations side by side. In so low a symmetry the axes are the conductivity's principal ones, which are found anew at each doping and temperature.", "While one sign of carrier conducts, the coefficient depends on how the relaxation time changes with energy, and not on its length. The second set of values has scattering in proportion to the density of states, which in doped crystals missed measurements by more, nearly always falling short, and sometimes had the wrong sign.", "Doping only moves the Fermi level in the static crystal's bands, which is crude at 10²¹ per cm³. Phonon drag and polarons are left out, and whether the crystal can be so doped or so heated isn't calculated.", "The remaining notes are on the crystal's structure and ground state.", "The gap in r²SCAN is typically 20 to 30% too narrow, by our tests.", "With spin–orbit coupling a gap in r²SCAN is usually too narrow, so it needn't be nearer the real one than the gap without."], "caution": "Some of these results are doubtful; see the notes after them.", "values": {"net_doping_per_cm3": [1e+18, 1e+19, 1e+20, 1e+21], "seebeck_coefficient_microvolt_per_K": {"300 K": [-770, -572, -372, -164], "600 K": [-809, -611, -412, -213], "900 K": [-820, -655, -457, -260]}, "seebeck_coefficient_with_scattering_by_density_of_states_microvolt_per_K": {"300 K": [-774, -575, -376, -168], "600 K": [-831, -633, -434, -238], "900 K": [-433, -678, -485, -290]}, "seebeck_coefficient_by_axis_microvolt_per_K": {"best conducting": {"300 K": [-769, -570, -371, -162], "600 K": [-794, -595, -396, -194], "900 K": [-784, -638, -441, -249]}, "second": {"300 K": [-771, -573, -374, -165], "600 K": [-822, -624, -426, -228], "900 K": [-850, -667, -469, -269]}, "third": {"300 K": [-771, -572, -373, -165], "600 K": [-820, -622, -423, -225], "900 K": [-837, -664, -465, -268]}}, "conductivity_over_relaxation_time_1e18_per_ohm_m_s": {"300 K": [2.9e-05, 0.00029, 0.0029, 0.026], "600 K": [1.6e-05, 0.00016, 0.0016, 0.014], "900 K": [1.3e-05, 0.00012, 0.0012, 0.012]}, "conductivity_over_relaxation_time_by_axis_1e18_per_ohm_m_s": {"best conducting": {"300 K": [4.1e-05, 0.00041, 0.004, 0.035], "600 K": [2.1e-05, 0.00021, 0.0021, 0.019], "900 K": [1.5e-05, 0.00015, 0.0015, 0.014]}, "second": {"300 K": [2.6e-05, 0.00026, 0.0026, 0.023], "600 K": [1.5e-05, 0.00015, 0.0015, 0.014], "900 K": [1.2e-05, 0.00012, 0.0012, 0.012]}, "third": {"300 K": [2.1e-05, 0.00021, 0.0021, 0.019], "600 K": [1.2e-05, 0.00012, 0.0012, 0.011], "900 K": [1e-05, 9.9e-05, 0.00099, 0.0094]}}, "fermi_level_above_the_conduction_band_bottom_eV": {"300 K": [-0.22, -0.16, -0.1, -0.04], "600 K": [-0.45, -0.34, -0.22, -0.09], "900 K": [-0.69, -0.52, -0.34, -0.15]}, "conductivity_mass_in_electron_masses": {"300 K": [960, 960, 970, 1100], "600 K": [1800, 1800, 1800, 2000], "900 K": [2300, 2300, 2300, 2400]}, "seebeck_mass_in_electron_masses": {"300 K": [8.5, 8.5, 8.4, 6.9], "600 K": [5.8, 5.8, 5.7, 5.3], "900 K": [5.4, 5.4, 5.4, 5.3]}, "highest_power_factor_over_relaxation_time_1e10_W_per_m_K2_s": {"300 K": 0.073, "600 K": 0.065, "900 K": 0.079}, "doping_at_that_power_factor_per_cm3": {"300 K": 7e+20, "600 K": 1e+21, "900 K": 1e+21}, "seebeck_coefficient_at_that_power_factor_microvolt_per_K": {"300 K": -204, "600 K": -213, "900 K": -260}, "gap_of_these_bands_eV": 2.04}, "structure": {"cell": {"a": 7.175, "b": 7.263, "c": 7.323, "alpha": 60.39, "beta": 60.82, "gamma": 89.68}, "sites": [["Ce", "1a", 0.0023, 0.0022, -0.0019], ["Hf", "1a", 0.0262, 0.5426, 0.9484], ["Hf", "1a", 0.0468, 0.026, 0.4463], ["Hf", "1a", 0.4942, 0.0048, 0.5104], ["Hf", "1a", 0.5095, 0.4938, 0.0093], ["Hf", "1a", 0.522, 0.0413, 0.9453], ["Hf", "1a", 0.5367, 0.5188, 0.4494], ["Hf", "1a", 0.9918, 0.5157, 0.5098], ["O", "1a", 0.0025, 0.3403, 0.8346], ["O", "1a", 0.1247, 0.8931, 0.7357], ["O", "1a", 0.1734, 0.8742, 0.2228], ["O", "1a", 0.1776, 0.3576, 0.1166], ["O", "1a", 0.3072, 0.4824, 0.3537], ["O", "1a", 0.3712, 0.6757, 0.6178], ["O", "1a", 0.4018, 0.1703, 0.697], ["O", "1a", 0.4065, 0.116, 0.2439], ["O", "1a", 0.4896, 0.8112, 0.8515], ["O", "1a", 0.6162, 0.3974, 0.7494], ["O", "1a", 0.6561, 0.8439, 0.1289], ["O", "1a", 0.6726, 0.3887, 0.2016], ["O", "1a", 0.8153, 0.0088, 0.3499], ["O", "1a", 0.8731, 0.1701, 0.6353], ["O", "1a", 0.8761, 0.6771, 0.7083], ["O", "1a", 0.8963, 0.6036, 0.2544]], "relaxed_in": "r²SCAN", "starting_structure": "an ordered model of a disordered alloy, made by putting other elements into a structure from the Materials Project or the Crystallography Open Database and relaxing it with the learned potential PET-OMat"}, "ground_state": {"method": "r²SCAN", "program": "dft", "energy_above_hull_meV_per_atom": 44, "magnetic_order": "none"}, "notes_on_the_results": {"notes": ["The undoped crystal's own electrons and holes change the coefficient by 10 μV/K or more up to 10¹⁸ per cm³ at 900 K, and the second set's often at heavier doping and lower temperature too. Those values hang on the gap, and on giving electrons and holes the same relaxation time. r²SCAN usually makes a gap too narrow. HSE06 gives these bands a gap of 3.56 eV.", "The electrons are so heavy that they may hop rather than move in bands, which the calculation assumes.", "The bands have a gap of 2.04 eV, against a gap of 2.15 eV without spin–orbit coupling. r²SCAN puts empty f bands too low and filled ones too high, so these results would be unreliable if the narrow f bands of Ce lay near a band edge, which this calculation doesn't tell.", "Within 0.3 eV of their bottom, the conduction bands have minima at the zone-boundary point k = (0.5, −0.5, 0) (one valley), at the zone-boundary point k = (0.5, 0, 0.5) (one valley, 0.15 eV higher) and at the zone-boundary point k = (0.5, −0.5, 0) (one valley, 0.23 eV higher). Here k is in the reciprocal axes of the conventional cell. Valleys with a barrier of under 15 meV between them count as one. Where two bands cross, the interpolation can make the crossing look like a valley.", "The electrons are so heavy that their band is probably the f band of Ce, so these values are unreliable.", "The sums count the calculated bands' states within 1.2 eV of the band edges, with BoltzTraP2's limit on the Fermi function's argument (fd._FD_XMAX) set to 60. For the second set, our script finds the mean squared velocity at each energy in bins of 0.005 meV, on up to eight randomly shifted k-meshes.", "BoltzTraP2 interpolated the bands from 120 k-points that symmetry leaves distinct, and misses further points near the edges by about 1 meV. As a check, the sums were repeated with those further points in the interpolation, with other random shifts. That changes the given tables of Seebeck coefficients and conductivities by 2% or less, with a coefficient's size taken as at least 86 μV/K and at most 500.", "The highest power factor is sought among the dopings of 10¹⁷ to 10²¹ per cm³ that give the coefficient the carriers' own sign, and leave the Fermi level within 0.5 eV of the gap. At 600 and 900 K it is still rising at one of those limits.", "The remaining notes are on the crystal's structure and ground state.", "The ground state's band edges weren't searched for again with spin–orbit coupling, so its gap with that may be too wide."]}, "run_times": {"this_property": ["r²SCAN+SOC single point with band energies, 2 runs (24 atoms, 36 k-points): 5.4 min (bands at 76 k-points) and 6.7 min (bands at 84 k-points) on 16 vCPUs (AMD EPYC).", "BoltzTraP2, band interpolation and Boltzmann transport, 2 runs (24 atoms, 38 bands): 45 s (160 irreducible k-points) and 47 s (120 irreducible k-points) on 4 vCPUs (AMD EPYC).", "BoltzTraP2, band interpolation and search for valleys (24 atoms, 38 bands, 120 irreducible k-points): 2 s on 4 vCPUs (AMD EPYC).", "Together these used 3.3 vCPU-hours."]}}